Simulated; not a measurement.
{"formula": "MgZrPt6", "space_group": "P4/mmm", "property": "relaxed structure and formation energy", "method": {"name": "r²SCAN", "program": "our DFT code", "known_error": "On alloys and other crystals with few anions or none in our tests, it missed measured formation enthalpies by 0.05 eV per atom and volumes by 1.5% on average. Its competing phases and elements may have used any of our builds. Put on one zero, their energies agreed within 0.13 meV per atom in nine of ten, but about one magnetic run in fifty ended in another state."}, "notes": ["A learned potential took the relaxation's first steps, and DFT finished it. No distortion of lower symmetry was looked for, except any that an order of spins or orbitals brings, so the crystal may be unstable against one.", "The values with spin–orbit coupling rest on a further run, with no atom moved. All the others leave it out. In our tests on six compounds, our DFT code and VASP differed by 0.01 eV per atom on average in the coupling's effect on the formation energy.", "The hull is built from a list of measured and predicted phases of these elements, in the same method. Most of those were relaxed by a learned potential and then loosely by DFT, which in a few left the potential's cell as it was.", "In our tests the cohesive energies of 22 transition metals missed by 0.4 eV per atom on average, and a compound carries its elements' errors in proportion.", "The states at the Fermi level are averaged over about 0.1 eV.", "A label such as Pt1 counts that element's sites, in the structure's order.", "The formation energy is relative to hcp Mg, ω-Zr (lower in r²SCAN than its usual form) and fcc Pt.", "Our list of phases has no other structure of this formula, so none was compared."], "structure": {"cell": {"a": 3.988, "c": 7.893}, "sites": [["Mg", "1a", 0, 0, 0], ["Zr", "1b", 0, 0, 0.5], ["Pt", "1c", 0.5, 0.5, 0], ["Pt", "1d", 0.5, 0.5, 0.5], ["Pt", "4i", 0, 0.5, 0.2472]], "relaxed_in": "r²SCAN", "before_relaxation": {"source": "a calculated one from the Alexandria database", "space_group": "P4/mmm", "cell": {"a": 4.017, "c": 7.969}, "sites": [["Mg", "1a", 0, 0, 0], ["Zr", "1b", 0, 0, 0.5], ["Pt", "1c", 0.5, 0.5, 0], ["Pt", "1d", 0.5, 0.5, 0.5], ["Pt", "4i", 0, 0.5, 0.2473]]}}, "values": {"formation_energy_eV_per_atom": -0.904, "energy_above_hull_meV_per_atom": 0, "cohesive_energy_eV_per_atom": 6.09, "band_gap_eV": 0.0, "states_at_fermi_level_per_eV_per_atom": 0.68, "unenhanced_sommerfeld_coefficient_mJ_per_K2_per_mol_of_atoms": 1.61, "density_g_per_cm3": 17.01, "volume_Å3_per_atom": 15.69, "magnetic_order": "none", "formation_energy_with_spin_orbit_eV_per_atom": -0.875, "band_gap_with_spin_orbit_eV": 0.0, "states_at_fermi_level_with_spin_orbit_per_eV_per_atom": 0.7, "dimensions_of_bonding": 3, "is_polar": false, "nearest_neighbours_Å": {"Mg–Pt": 2.79, "Pt–Pt": 2.79, "Zr–Pt": 2.82}, "neighbours": {"Mg": "12 Pt (8 at 2.79 and 4 at 2.82 Å) [cuboctahedron]", "Zr": "12 Pt at 2.82 Å [cuboctahedron]", "Pt1": "8 Pt at 2.79 Å and 4 Mg at 2.82 Å [cuboctahedron]", "Pt2": "4 Zr at 2.82 Å and 8 Pt at 2.82 Å [cuboctahedron]", "Pt3": "2 Mg at 2.79 Å, 8 Pt (2 at 2.79 and 6 at 2.82 Å) and 2 Zr at 2.82 Å [cuboctahedron]"}, "shortest_distances_of_other_pairs_Å": {"Mg–Zr": 3.95, "Mg–Mg": 3.99, "Zr–Zr": 3.99}, "lowest_mixture_of_other_formulas": [{"formula": "MgZr2Pt9", "space_group": "P4/mmm", "share_of_atoms": 0.5, "formation_energy_eV_per_atom": -0.978, "structure_is_from": "Alexandria"}, {"formula": "Mg2ZrPt9", "space_group": "P4/mmm", "share_of_atoms": 0.5, "formation_energy_eV_per_atom": -0.804, "structure_is_from": "Alexandria"}], "energy_above_that_mixture_meV_per_atom": -13}, "notes_on_the_results": {"notes": ["The relaxed crystal is itself among the listed phases, one from Alexandria.", "No lower state came from starting with parallel or opposed spins."]}, "run_times": {"relaxation_and_ground_state": ["The learned potential PET-MAD, first guess at the structure, which DFT may not use (8 atoms): 16 s on 4 vCPUs (AMD EPYC).", "Our DFT code, r²SCAN single point, 11 runs (8 atoms): from 8 s (64 k-points, spin-polarised) to 16 s (810 k-points) on 4 vCPUs (AMD EPYC), summing to 2.2 min.", "Our DFT code, r²SCAN relaxation (8 atoms, 294 k-points, 5 steps): 15 s on 4 vCPUs (AMD EPYC).", "Our DFT code, r²SCAN relaxation (8 atoms, 810 k-points, 4 steps): 10 s on 16 vCPUs (AMD EPYC).", "Our DFT code, r²SCAN single point with band energies (8 atoms, 384 k-points, bands at 178 k-points): 17 s on 4 vCPUs (AMD EPYC).", "Our DFT code, r²SCAN single point with density of states (8 atoms, 144 k-points, 1,152-point k-mesh for the density of states): 15 s on 4 vCPUs (AMD EPYC).", "Our DFT code, r²SCAN+SOC single point with density of states (8 atoms, 144 k-points, 1,152-point k-mesh for the density of states): 19 s on 16 vCPUs (AMD EPYC).", "Together these used 21 vCPU-minutes."]}}